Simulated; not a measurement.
{"material": "amorphous Al₀.₅Si₀.₅N₁.₁₇ on monolayer WSe₂", "family": "amorphous insulators on monolayer channels", "design": {"channel": "WSe2", "host": "Al", "guest": "Si", "share": 0.5, "nitrogen": 1}, "what": "one periodic stack of amorphous Al₀.₅Si₀.₅N₁.₁₇ and monolayer WSe₂, with two interfaces", "formula": "Al37W12H8N89Se24Si37", "method": "A stack is periodic, with one perfect trigonal prismatic sheet of 12 formula units between the two faces of a film of the insulator. The film was melted and quenched alone by the learned potential PET-MAD, with every mass set to 25 u, and four hydrogens on each face, which extra anions balance (two H₂O in an oxide). Restraints kept it within 21 Å, the anions apart, and each hydrogen on an anion near its face. That potential, with D3's dispersion, laid the sheet on the film and set the stack's height. Then r²SCAN+rVV10 relaxed its atoms for up to about eight steps at Γ, and r²SCAN at one other k-point lined up the sheet and the film's middle by the potentials at their atoms. The insulator's edges are medians over 5 cells of the glass alone, which PET-MAD quenched and r²SCAN relaxed. They are from PBE0 with 1/ε∞ of exact exchange, in one snapshot of PET-MAD's zero-point and 300 K vibrations. The sheet is cut from the 2H crystal, as r²SCAN+rVV10 relaxes that. Its edges are the free sheet's in HSE06, each moved as spin–orbit coupling moves r²SCAN's. The code is our DFT code, but for the crystal, the spin–orbit shifts and the glass's ε∞, which are VASP's.", "check_against_measurements": {"summary": "This method failed its check, against 20 barriers for holes by photoemission on MoS₂ and WS₂ of one or more layers. A change of insulator was 1.31 eV off (root mean square), where 0.5 was allowed and predicting no change gives 1.28. The values were 1.0 eV off, and the worst, one each of TiO₂ and ZnO, 2.5 eV. Three changes of channel on silica were 0.95 eV off, against 0.57. Six conduction edges by internal photoemission were from 0.4 eV too low to 1.4 eV too high. These figures are from before hydrogen was tethered to the anions in the melt. The channel's gap, which the barrier for electrons subtracts, is unchecked, as are the density, the permittivity and the bonds.", "properties": {}}, "caveats": ["The barriers rest on the dipoles of the film's faces, which the potential and the assumed amount of hydrogen set, and the standard errors leave that out. The potential feels no long-range field, and nothing keeps a film unpolarised. So a stack's barriers are for the film's middle, between faces whose own can differ by 2 eV. An insulator that is grown on a sheet may meet it quite differently, and its screening of the sheet's gap isn't included.", "A stack has a gap if r²SCAN gives it over 0.3 eV at its one k-point. The others are averaged in, and the mean is unsound if they are the majority.", "By our own rule, a cell is partly crystallised if its cations' strongest Bragg peak is over half a perfect crystal's. Glassy ones have 0.15 to 0.4 of it, and some lie between.", "The hybrid's gaps of these glasses can miss those of real films by about 2 eV either way. Silica's is 9.9 eV against a measured 8.9 (Afanas'ev and Stesmans, 2000).", "The quick quench leaves defects in some films, such as molecules of water, or silicon with under four anions."], "this_stack": {"electron_barrier_ev": 1.218, "hole_barrier_ev": 1.282, "r2scan_gap_at_one_k_point_ev": 0.686}, "mean_of_all_stacks": {"electron_barrier_ev": 1.005, "hole_barrier_ev": 1.495, "percent_with_a_gap": 93.75}, "partly_crystallised": false, "strongest_bragg_peak_of_the_cations": 0.29, "closest_pair_across_without_hydrogen": {"atoms": "Se–Al", "angstrom": 2.59}, "hydrogens_on_no_anion": 0, "oxygens_with_two_or_more_hydrogens": 0, "silicons_with_under_four_anions": 3, "quench_ps": 14.7, "structure_from_learned_potential": {"lattice_angstrom": [[11.424, 0.0, 0.0], [-5.712, 9.894, 0.0], [0.0, 0.0, 25.618]], "sites_fractional": [["W", 0.1616, 0.6906, 0.0591], ["Se", 0.8263, 0.3606, 0.9959], ["Se", 0.8292, 0.3576, 0.1254], ["W", 0.3283, 0.0239, 0.0606], ["Se", 0.9953, 0.693, 0.9948], ["Se", 0.9964, 0.6907, 0.1252], ["W", 0.1623, 0.1903, 0.0612], ["Se", 0.8313, 0.8585, 0.9962], ["Se", 0.8289, 0.8585, 0.1259], ["W", 0.3275, 0.5269, 0.0587], ["Se", 0.9984, 0.1915, 0.9961], ["Se", 0.9949, 0.193, 0.1253], ["W", 0.4952, 0.8595, 0.0587], ["Se", 0.1604, 0.523, 0.9932], ["Se", 0.1608, 0.5243, 0.1247], ["W", 0.499, 0.3581, 0.0606], ["Se", 0.1629, 0.025, 0.996], ["Se", 0.1632, 0.0253, 0.1265], ["W", 0.6633, 0.6916, 0.0602], ["Se", 0.3312, 0.3572, 0.9966], ["Se", 0.3307, 0.363, 0.123], ["W", 0.8294, 0.0249, 0.0605], ["Se", 0.497, 0.6914, 0.9949], ["Se", 0.4941, 0.694, 0.1225], ["W", 0.6621, 0.1907, 0.0595], ["Se", 0.3277, 0.8591, 0.9945], ["Se", 0.3285, 0.8563, 0.1246], ["W", 0.8288, 0.5264, 0.0602], ["Se", 0.4937, 0.1896, 0.9955], ["Se", 0.4975, 0.189, 0.1246], ["W", 0.9968, 0.8588, 0.061], ["Se", 0.6622, 0.5253, 0.995], ["Se", 0.6643, 0.5256, 0.1255], ["W", 0.9953, 0.359, 0.0597], ["Se", 0.6641, 0.0251, 0.9944], ["Se", 0.6621, 0.0247, 0.1248], ["N", 0.6372, 0.9497, 0.7154], ["Al", 0.2066, 0.177, 0.8482], ["Al", 0.313, 0.9628, 0.4217], ["Al", 0.0665, 0.3421, 0.8836], ["N", 0.7522, 0.5064, 0.4779], ["Al", 0.8515, 0.8159, 0.4791], ["N", 0.593, 0.3991, 0.7865], ["N", 0.1088, 0.6958, 0.8192], ["Al", 0.2107, 0.4901, 0.3143], ["Si", 0.324, 0.5069, 0.7118], ["N", 0.886, 0.2613, 0.889], ["N", 0.9181, 0.3705, 0.6469], ["Al", 0.3865, 0.4208, 0.2236], ["Si", 0.1455, 0.0919, 0.4919], ["N", 0.6443, 0.6024, 0.8426], ["Al", 0.0181, 0.5194, 0.5926], ["N", 0.3239, 0.1718, 0.7177], ["N", 0.2278, 0.3359, 0.8774], ["Si", 0.5877, 0.6709, 0.6676], ["Si", 0.9716, 0.8082, 0.4007], ["Si", 0.8977, 0.1112, 0.4601], ["Si", 0.6743, 0.4705, 0.8488], ["N", 0.5384, 0.6577, 0.3398], ["Si", 0.3496, 0.8528, 0.5664], ["N", 0.9992, 0.6375, 0.6401], ["Al", 0.5705, 0.9317, 0.4171], ["Si", 0.0049, 0.4083, 0.4862], ["Al", 0.5774, 0.5664, 0.7748], ["Al", 0.723, 0.0247, 0.3119], ["N", 0.4469, 0.7451, 0.4202], ["Si", 0.6893, 0.8498, 0.7574], ["N", 0.7086, 0.3953, 0.6768], ["N", 0.8006, 0.4398, 0.2951], ["N", 0.2855, 0.1739, 0.3136], ["Al", 0.7132, 0.3659, 0.7479], ["N", 0.1707, 0.0879, 0.561], ["N", 0.4187, 0.8624, 0.6269], ["Si", 0.2111, 0.2735, 0.3097], ["N", 0.2809, 0.3838, 0.6636], ["Si", 0.0784, 0.8014, 0.6141], ["Si", 0.692, 0.3001, 0.33], ["Si", 0.5935, 0.3896, 0.6312], ["Al", 0.7231, 0.7692, 0.3588], ["Al", 0.6107, 0.9487, 0.6362], ["N", 0.8991, 0.4848, 0.7455], ["N", 0.9692, 0.0125, 0.4777], ["N", 0.5573, 0.1106, 0.6704], ["Si", 0.5318, 0.2298, 0.8212], ["Si", 0.7573, 0.769, 0.8514], ["N", 0.4274, 0.2842, 0.223], ["Si", 0.3883, 0.9699, 0.6636], ["Si", 0.3105, 0.0866, 0.5863], ["N", 0.6911, 0.1062, 0.5873], ["N", 0.5472, 0.9129, 0.3363], ["Al", 0.79, 0.3476, 0.8918], ["Al", 0.2159, 0.651, 0.8561], ["N", 0.937, 0.4135, 0.4273], ["N", 0.6629, 0.8161, 0.8906], ["Si", 0.9646, 0.6663, 0.8446], ["N", 0.2642, 0.9228, 0.3422], ["N", 0.9577, 0.2458, 0.5056], ["N", 0.2333, 0.2596, 0.4743], ["N", 0.3923, 0.745, 0.529], ["N", 0.5223, 0.43, 0.3126], ["N", 0.4185, 0.518, 0.5438], ["Al", 0.2712, 0.5493, 0.544], ["Al", 0.5526, 0.7119, 0.548], ["Si", 0.3149, 0.6975, 0.4618], ["Al", 0.3659, 0.2929, 0.7698], ["N", 0.5046, 0.4582, 0.4332], ["N", 0.1669, 0.2287, 0.7829], ["N", 0.7711, 0.707, 0.2948], ["N", 0.8405, 0.5142, 0.8628], ["N", 0.9874, 0.7587, 0.468], ["N", 0.1224, 0.4739, 0.8336], ["N", 0.5371, 0.5873, 0.2265], ["Si", 0.4448, 0.741, 0.3507], ["Al", 0.1583, 0.7249, 0.3307], ["N", 0.3911, 0.4701, 0.7673], ["N", 0.039, 0.6324, 0.2701], ["N", 0.0293, 0.4198, 0.3263], ["Si", 0.8951, 0.4974, 0.679], ["N", 0.1055, 0.1221, 0.6623], ["Al", 0.3923, 0.4063, 0.4875], ["N", 0.9608, 0.8555, 0.6071], ["N", 0.4014, 0.26, 0.6153], ["N", 0.4943, 0.0443, 0.4118], ["N", 0.9466, 0.3417, 0.2271], ["N", 0.0493, 0.9174, 0.2726], ["N", 0.1714, 0.7952, 0.5576], ["Al", 0.061, 0.5273, 0.7746], ["N", 0.6143, 0.3084, 0.8772], ["Si", 0.9867, 0.9271, 0.8171], ["N", 0.8912, 0.0276, 0.5912], ["Al", 0.4605, 0.0194, 0.3381], ["N", 0.9159, 0.7791, 0.8546], ["N", 0.7688, 0.2021, 0.3493], ["N", 0.6449, 0.7982, 0.6196], ["Si", 0.5686, 0.0604, 0.7323], ["Si", 0.598, 0.5923, 0.2869], ["Al", 0.1713, 0.3348, 0.4273], ["N", 0.8037, 0.7484, 0.4131], ["N", 0.4213, 0.0431, 0.5559], ["Al", 0.1057, 0.4079, 0.6589], ["N", 0.373, 0.7321, 0.8861], ["Si", 0.0394, 0.0336, 0.6064], ["N", 0.2183, 0.9995, 0.4716], ["N", 0.6653, 0.3394, 0.3922], ["Al", 0.28, 0.0175, 0.7626], ["Al", 0.8763, 0.9094, 0.2757], ["N", 0.2459, 0.3924, 0.2625], ["Al", 0.6691, 0.1863, 0.4277], ["N", 0.2606, 0.3924, 0.3644], ["N", 0.9867, 0.6816, 0.3687], ["N", 0.7307, 0.0461, 0.4485], ["Si", 0.7603, 0.3977, 0.5203], ["N", 0.5356, 0.7877, 0.7929], ["Al", 0.3998, 0.4347, 0.6066], ["Si", 0.45, 0.2631, 0.288], ["N", 0.1676, 0.4864, 0.7278], ["Al", 0.9169, 0.5748, 0.4357], ["N", 0.1938, 0.5093, 0.4756], ["N", 0.0582, 0.9742, 0.3734], ["N", 0.7283, 0.7746, 0.5302], ["Al", 0.8511, 0.14, 0.5579], ["N", 0.0938, 0.9492, 0.7678], ["Si", 0.6353, 0.4344, 0.4314], ["Si", 0.2776, 0.2284, 0.6652], ["N", 0.6583, 0.3317, 0.5804], ["N", 0.2867, 0.6694, 0.3269], ["Al", 0.2197, 0.4024, 0.8019], ["N", 0.6707, 0.2368, 0.4958], ["N", 0.5388, 0.1832, 0.3026], ["N", 0.2378, 0.7873, 0.4519], ["Si", 0.8046, 0.8519, 0.5868], ["Al", 0.9476, 0.1933, 0.2514], ["Si", 0.1474, 0.8325, 0.4923], ["N", 0.8161, 0.951, 0.3458], ["N", 0.0427, 0.1647, 0.3062], ["Si", 0.5141, 0.7761, 0.8579], ["Si", 0.9313, 0.315, 0.374], ["Al", 0.1129, 0.097, 0.7331], ["Si", 0.9481, 0.4458, 0.2736], ["Al", 0.4487, 0.7969, 0.7302], ["N", 0.9339, 0.4712, 0.5298], ["N", 0.4343, 0.6581, 0.6873], ["N", 0.3596, 0.1552, 0.82], ["N", 0.6189, 0.1833, 0.7781], ["Si", 0.5912, 0.1578, 0.5505], ["N", 0.1648, 0.5004, 0.5984], ["Al", 0.8841, 0.6281, 0.304], ["N", 0.9912, 0.2045, 0.4036], ["N", 0.82, 0.8933, 0.8006], ["N", 0.675, 0.7076, 0.7254], ["N", 0.0509, 0.0385, 0.8683], ["N", 0.3853, 0.9318, 0.7334], ["Si", 0.1708, 0.9997, 0.3216], ["Si", 0.977, 0.0687, 0.3609], ["N", 0.8068, 0.0177, 0.2484], ["Al", 0.4481, 0.4753, 0.3684], ["Al", 0.7252, 0.2531, 0.6372], ["N", 0.5678, 0.5236, 0.6379], ["N", 0.2426, 0.9632, 0.6387], ["H", 0.0745, 0.6734, 0.2344], ["H", 0.5576, 0.6766, 0.2109], ["H", 0.0853, 0.9169, 0.2363], ["H", 0.5158, 0.3144, 0.2039], ["H", 0.8399, 0.1706, 0.9076], ["H", 0.7106, 0.9123, 0.9045], ["H", 0.3024, 0.399, 0.9021], ["H", 0.0362, 0.9913, 0.903]]}, "structure_after_r2scan": {"lattice_angstrom": [[11.424, 0.0, 0.0], [-5.712, 9.894, 0.0], [0.0, 0.0, 25.618]], "sites_fractional": [["W", 0.1779, 0.72, 0.0598], ["Se", 0.8429, 0.3898, 0.9943], ["Se", 0.8455, 0.3881, 0.1255], ["W", 0.3439, 0.0539, 0.0611], ["Se", 0.013, 0.7239, 0.9947], ["Se", 0.0115, 0.7211, 0.125], ["W", 0.1775, 0.219, 0.0613], ["Se", 0.8462, 0.888, 0.996], ["Se", 0.8456, 0.8888, 0.1262], ["W", 0.3429, 0.5581, 0.0603], ["Se", 0.0152, 0.2217, 0.9957], ["Se", 0.0104, 0.2225, 0.1262], ["W", 0.5126, 0.8906, 0.0599], ["Se", 0.177, 0.5543, 0.9936], ["Se", 0.1747, 0.5534, 0.1262], ["W", 0.5172, 0.3896, 0.0612], ["Se", 0.1803, 0.0564, 0.9953], ["Se", 0.1793, 0.0549, 0.1274], ["W", 0.6785, 0.7209, 0.0608], ["Se", 0.348, 0.3893, 0.9979], ["Se", 0.3462, 0.3914, 0.1236], ["W", 0.8452, 0.0552, 0.0606], ["Se", 0.5113, 0.7214, 0.9961], ["Se", 0.5115, 0.7254, 0.1247], ["W", 0.6798, 0.2204, 0.0591], ["Se", 0.3447, 0.8888, 0.995], ["Se", 0.3444, 0.8866, 0.1257], ["W", 0.8441, 0.5558, 0.0592], ["Se", 0.5093, 0.2198, 0.9957], ["Se", 0.5157, 0.2188, 0.1245], ["W", 0.0141, 0.8907, 0.0607], ["Se", 0.6776, 0.5559, 0.9942], ["Se", 0.6823, 0.5562, 0.1264], ["W", 0.0111, 0.3886, 0.0598], ["Se", 0.6789, 0.0533, 0.9943], ["Se", 0.6801, 0.0564, 0.1262], ["N", 0.6344, 0.9434, 0.7153], ["Al", 0.2069, 0.1691, 0.849], ["Al", 0.3095, 0.957, 0.4213], ["Al", 0.0561, 0.3143, 0.8805], ["N", 0.7494, 0.501, 0.4783], ["Al", 0.8486, 0.8084, 0.4784], ["N", 0.5904, 0.3914, 0.7868], ["N", 0.1078, 0.6856, 0.8211], ["Al", 0.2053, 0.4851, 0.3142], ["Si", 0.3207, 0.4991, 0.7119], ["N", 0.8777, 0.2489, 0.8888], ["N", 0.9163, 0.366, 0.6479], ["Al", 0.3814, 0.4176, 0.2236], ["Si", 0.141, 0.0848, 0.4915], ["N", 0.6433, 0.5963, 0.842], ["Al", 0.0159, 0.5148, 0.593], ["N", 0.3183, 0.1648, 0.7179], ["N", 0.2293, 0.329, 0.8769], ["Si", 0.5841, 0.6644, 0.6675], ["Si", 0.9689, 0.8016, 0.3996], ["Si", 0.8941, 0.1049, 0.4597], ["Si", 0.6736, 0.4649, 0.8487], ["N", 0.5354, 0.6528, 0.339], ["Si", 0.3469, 0.846, 0.5662], ["N", 0.9969, 0.6321, 0.6407], ["Al", 0.5673, 0.9279, 0.4166], ["Si", 0.0012, 0.4015, 0.4869], ["Al", 0.5764, 0.5585, 0.7741], ["Al", 0.7195, 0.0185, 0.3113], ["N", 0.4454, 0.7409, 0.4198], ["Si", 0.6849, 0.8434, 0.7576], ["N", 0.705, 0.3898, 0.6776], ["N", 0.7973, 0.4339, 0.2943], ["N", 0.2813, 0.1693, 0.3128], ["Al", 0.7119, 0.3587, 0.7484], ["N", 0.1665, 0.0812, 0.561], ["N", 0.4165, 0.8573, 0.6269], ["Si", 0.2056, 0.2683, 0.3089], ["N", 0.2758, 0.3759, 0.6633], ["Si", 0.0764, 0.7954, 0.6141], ["Si", 0.6883, 0.2964, 0.3298], ["Si", 0.5889, 0.3814, 0.6316], ["Al", 0.72, 0.7628, 0.3583], ["Al", 0.608, 0.9415, 0.6356], ["N", 0.8967, 0.4793, 0.7462], ["N", 0.9648, 0.0053, 0.4773], ["N", 0.5547, 0.1064, 0.671], ["Si", 0.5304, 0.2241, 0.8212], ["Si", 0.7556, 0.7625, 0.8514], ["N", 0.425, 0.2824, 0.2225], ["Si", 0.3868, 0.9653, 0.6632], ["Si", 0.3059, 0.079, 0.5857], ["N", 0.6875, 0.1002, 0.588], ["N", 0.5438, 0.9086, 0.3363], ["Al", 0.7897, 0.3433, 0.8925], ["Al", 0.2084, 0.6335, 0.8591], ["N", 0.933, 0.4071, 0.4282], ["N", 0.6613, 0.8106, 0.8897], ["Si", 0.9641, 0.6614, 0.845], ["N", 0.2615, 0.9187, 0.3421], ["N", 0.9543, 0.2386, 0.5057], ["N", 0.2292, 0.2527, 0.4739], ["N", 0.3907, 0.7391, 0.5289], ["N", 0.5192, 0.4254, 0.3123], ["N", 0.4151, 0.5115, 0.5443], ["Al", 0.2681, 0.5441, 0.5439], ["Al", 0.5495, 0.704, 0.5472], ["Si", 0.3133, 0.6921, 0.4614], ["Al", 0.3618, 0.2852, 0.7701], ["N", 0.5002, 0.4539, 0.433], ["N", 0.1649, 0.2217, 0.784], ["N", 0.7685, 0.7013, 0.2942], ["N", 0.8396, 0.51, 0.8633], ["N", 0.9834, 0.751, 0.4672], ["N", 0.1139, 0.4578, 0.8343], ["N", 0.5324, 0.5834, 0.2262], ["Si", 0.442, 0.7363, 0.3501], ["Al", 0.1553, 0.7203, 0.3293], ["N", 0.39, 0.4627, 0.7669], ["N", 0.0357, 0.6255, 0.2689], ["N", 0.0245, 0.4141, 0.3264], ["Si", 0.8925, 0.4923, 0.6796], ["N", 0.1012, 0.1128, 0.6628], ["Al", 0.3879, 0.3996, 0.4875], ["N", 0.9576, 0.8485, 0.6071], ["N", 0.3984, 0.2532, 0.6153], ["N", 0.4909, 0.0403, 0.4114], ["N", 0.938, 0.3325, 0.2258], ["N", 0.0468, 0.913, 0.272], ["N", 0.1681, 0.7881, 0.5576], ["Al", 0.0575, 0.5176, 0.7754], ["N", 0.6135, 0.3036, 0.8771], ["Si", 0.9833, 0.9221, 0.8168], ["N", 0.8865, 0.0196, 0.5911], ["Al", 0.4575, 0.0155, 0.3379], ["N", 0.9152, 0.7745, 0.8543], ["N", 0.7633, 0.1974, 0.3508], ["N", 0.6414, 0.791, 0.6195], ["Si", 0.5659, 0.0539, 0.7324], ["Si", 0.5954, 0.5875, 0.2863], ["Al", 0.1663, 0.327, 0.4265], ["N", 0.8, 0.7389, 0.4122], ["N", 0.4183, 0.0364, 0.5562], ["Al", 0.1035, 0.4036, 0.6589], ["N", 0.3687, 0.7149, 0.8872], ["Si", 0.0351, 0.0267, 0.6064], ["N", 0.2143, 0.9921, 0.4719], ["N", 0.665, 0.3398, 0.3921], ["Al", 0.2785, 0.0111, 0.7628], ["Al", 0.8729, 0.9035, 0.2752], ["N", 0.2406, 0.3882, 0.2623], ["Al", 0.6666, 0.1832, 0.4269], ["N", 0.2561, 0.3865, 0.364], ["N", 0.9853, 0.6762, 0.3676], ["N", 0.7265, 0.0407, 0.4495], ["Si", 0.7572, 0.3921, 0.5202], ["N", 0.5315, 0.7821, 0.7931], ["Al", 0.3959, 0.4287, 0.6068], ["Si", 0.4458, 0.2589, 0.2876], ["N", 0.1653, 0.4795, 0.7285], ["Al", 0.912, 0.5667, 0.4334], ["N", 0.1906, 0.5039, 0.4758], ["N", 0.0549, 0.9685, 0.373], ["N", 0.7259, 0.7652, 0.5301], ["Al", 0.8457, 0.1316, 0.5572], ["N", 0.0922, 0.9432, 0.7685], ["Si", 0.6335, 0.4338, 0.4313], ["Si", 0.2734, 0.2206, 0.6647], ["N", 0.654, 0.3243, 0.581], ["N", 0.2834, 0.665, 0.3268], ["Al", 0.22, 0.3957, 0.8029], ["N", 0.666, 0.2315, 0.4955], ["N", 0.5349, 0.1796, 0.3028], ["N", 0.2371, 0.7828, 0.4523], ["Si", 0.8018, 0.8442, 0.5865], ["Al", 0.9416, 0.1876, 0.2505], ["Si", 0.1431, 0.8248, 0.4918], ["N", 0.8126, 0.9443, 0.3451], ["N", 0.0375, 0.1583, 0.3055], ["Si", 0.5103, 0.7655, 0.858], ["Si", 0.9274, 0.3101, 0.374], ["Al", 0.1128, 0.0913, 0.7335], ["Si", 0.9441, 0.4379, 0.2725], ["Al", 0.4439, 0.7896, 0.7301], ["N", 0.9292, 0.4617, 0.5312], ["N", 0.4306, 0.6509, 0.6874], ["N", 0.3578, 0.1478, 0.8199], ["N", 0.6176, 0.1763, 0.7785], ["Si", 0.5884, 0.1519, 0.5502], ["N", 0.1633, 0.4972, 0.5989], ["Al", 0.8806, 0.6211, 0.303], ["N", 0.9867, 0.1978, 0.4032], ["N", 0.8165, 0.8859, 0.8003], ["N", 0.6707, 0.7012, 0.7256], ["N", 0.0446, 0.0362, 0.8678], ["N", 0.3831, 0.9263, 0.7335], ["Si", 0.1678, 0.995, 0.3211], ["Si", 0.973, 0.0625, 0.3604], ["N", 0.8029, 0.0111, 0.2474], ["Al", 0.4439, 0.4702, 0.3675], ["Al", 0.7231, 0.2481, 0.6371], ["N", 0.5627, 0.5153, 0.6391], ["N", 0.24, 0.9563, 0.6383], ["H", 0.0708, 0.6658, 0.2331], ["H", 0.5459, 0.6728, 0.2132], ["H", 0.0833, 0.9129, 0.2358], ["H", 0.5182, 0.321, 0.2059], ["H", 0.826, 0.1575, 0.9067], ["H", 0.7084, 0.9055, 0.9048], ["H", 0.2967, 0.3907, 0.904], ["H", 0.0233, 0.9884, 0.9027]]}, "definitions": "The barrier for holes is the channel's valence edge less the insulator's, and that for electrons is the insulator's conduction edge less the channel's. By our own rule, the glass's valence edge passes over one filled level for every 20 anions, which in oxides usually puts it 0.2 to 0.7 eV under the highest, and with nitrogen can put it further. Its conduction edge passes over up to as many empty levels that are spread over fewer than ten atoms.", "run_times": ["r²SCAN and HSE06 on the channel in our DFT code, 2 runs (3 to 12 atoms): 24 to 45 s each on 16 vCPUs (AMD EPYC, Intel Xeon).", "melt, quench and vibrations of the glass with PET-MAD, 6 runs (130 atoms): 1,259 to 3,785 s each on 4 vCPUs (AMD EPYC, Intel Xeon).", "r²SCAN relaxation of the glass in our DFT code, 5 runs (130 atoms): 117 to 394 s each on 16 vCPUs (AMD EPYC, Intel Xeon).", "levels of the glass in our DFT code, once with HSE06 and twice with dielectric-dependent PBE0, 5 runs (130 atoms): 137 to 277 s each on 16 vCPUs (AMD EPYC, Intel Xeon).", "r²SCAN relaxation of the glass in our DFT code, with no result: 255 s on 16 vCPUs (Intel Xeon).", "melt and quench of the film with PET-MAD, 16 runs (171 atoms): 2,177 to 3,302 s each on 4 vCPUs (AMD EPYC).", "relaxation of the sheet on the film with PET-MAD and D3, 16 runs (207 atoms): 359 to 943 s each on 4 vCPUs (AMD EPYC).", "r²SCAN+rVV10 relaxation of the stack in our DFT code, 16 runs (207 atoms): 64 to 144 s each on 16 vCPUs (AMD EPYC, Intel Xeon)."]}